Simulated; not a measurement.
{"formula": "CaCu2S2", "space_group": "P-3m1", "property": "point defect", "of": {"defect": "interstitial H"}, "method": {"name": "DD-RSH-CAM supercell at one k-point, with the atoms held where r²SCAN left them after a search in PBEsol, and corrected for its size", "program": "VASP 6.6.1, with our DFT code for the band gap and the permittivities, and pydefect 0.10.1 for the correction", "known_error": "Hydrogen's levels were 0.13 eV from measured ones on average in eight semiconductors."}, "notes": ["Charges from +1 to −1 were calculated, in a supercell of 60 atoms whose images lie 10.1 Å apart. There, at one mean-value k-point, away from Γ, VASP relaxed eleven defect structures with PBEsol, and then, with r²SCAN, the best at each charge that the defect held. A relaxation stops, often at its first step in the second functional, once it is predicted to gain under 4 meV more in the first or 8 meV in the second, and that gain is counted. One that runs out of steps may have up to 50 meV left. The size correction (after Kumagai and Oba) uses a static permittivity of 12.3 to 13.0 by axis.", "Only its likeliest places were calculated, so a lower one may have been missed. Only the nearest neighbours are listed, so longer bonds may be left out.", "The remaining notes are on the crystal's structure and ground state.", "r²SCAN puts Cu's and Ag's filled d levels too high, so such a compound's gap is typically 0.6 to 1.1 eV too narrow, and can close."], "caution": "Some of these results are doubtful; see the notes after them.", "values": {"host_band_gap_eV": 2.95, "stable_charges": [1, 0, -1], "transition_levels": [{"charges": "+1/0", "above_valence_band_eV": 1.34, "below_conduction_band_eV": 1.61}, {"charges": "0/-1", "above_valence_band_eV": 1.5, "below_conduction_band_eV": 1.45}]}, "structure": {"cell": {"a": 3.894, "c": 6.506}, "sites": [["Ca", "1a", 0, 0, 0], ["Cu", "2d", "1/3", "2/3", 0.3744], ["S", "2d", "1/3", "2/3", 0.7412]], "relaxed_in": "r²SCAN", "starting_structure": "a measured one from the Crystallography Open Database"}, "ground_state": {"method": "r²SCAN", "program": "our DFT code", "energy_above_hull_meV_per_atom": 17, "magnetic_order": "none"}, "notes_on_the_results": {"notes": ["VASP then ran DD-RSH-CAM on four of the defect's structures and on the perfect cell, with the atoms held. Those are the states that were stable in r²SCAN or might become so, and the hybrid hasn't tested any other charge. The valence-band top is the perfect cell's highest level, moved by r²SCAN's step from its k-point to the true top, and the gap of 3.0 eV is DD-RSH-CAM's by our DFT code. DD-RSH-CAM's share of exact exchange falls from 100% at short range to 14% at long range, which is the inverse of the crystal's electronic permittivity, and is half way between at 0.4 Å. In our tests DD-RSH-CAM gives Cu₂O its measured gap, but makes those of CuCl, CuBr and CuI 0.5 to 0.8 eV too wide.", "As the Fermi level rises through the gap, the defect's charge goes from +1 to 0, then −1. (+1/0) lies 1.34 eV above the valence-band top and 1.61 eV below the conduction-band bottom. (0/−1) lies 1.50 eV above the valence-band top and 1.45 eV below the conduction-band bottom.", "Counting from the valence-band top, the study from r²SCAN's energies, in HSE06's gap of 2.4 eV, has (+1/0) at 0.95 eV; (0/−1) at 1.19 eV. That puts (+1/0) 1.47 eV and (0/−1) 1.23 eV below HSE06's conduction-band bottom.", "At a charge of +1, it has 1 S at 1.42 Å, and one Cu atom has moved 0.8 Å away from it. At a charge of 0, with one unpaired electron and 66% of the atoms' spin on one Cu, it has 1 Cu at 1.62 Å and 3 Ca at 2.27 Å. At a charge of −1, it has 1 Cu at 1.71 Å and 3 Ca at 2.19 Å.", "The charge 0 is stable by only 0.08 eV, which is within this method's error, so it may not be stable at all.", "The remaining notes are on the crystal's structure and ground state.", "Only estimates put some other structures of this formula higher, so one may still be lower. They rest partly on a stored DFT result in our DFT code's r²SCAN+rVV10, shifted by a fit to the scale of our DFT code's r²SCAN, and partly on a structure that a learned potential relaxed, and DFT didn't."]}, "run_times": {"this_property": ["Our DFT code, r²SCAN DFPT permittivity and Born charges with their ground state (5 atoms, 196 k-points, further k-points of its own for the field's response): 44 s on 4 vCPUs (AMD EPYC).", "Our DFT code, RPA@r²SCAN dielectric matrix at one q-point with its ground state (5 atoms, 9 k-points, 767 empty bands, 150 eV screening cutoff): 8 s on 4 vCPUs (AMD EPYC).", "Our DFT code, DD-RSH-CAM single point (5 atoms, 144 k-points): 17 s on 16 vCPUs (AMD EPYC).", "Our DFT code, DD-RSH-CAM's screened stand-in single point with band energies (5 atoms, 144 k-points, bands at 2 k-points): 25 s on 16 vCPUs (AMD EPYC).", "Our DFT code, r²SCAN single point (5 atoms, 144 k-points): 5 s on 4 vCPUs (AMD EPYC).", "Our DFT code, HSE06 single point with band energies (5 atoms, 144 k-points, bands at 2 k-points): 21 s on 16 vCPUs (AMD EPYC).", "Our DFT code, r²SCAN single point with band energies (5 atoms, 243 k-points, bands at 4 k-points): 5 s on 4 vCPUs (AMD EPYC).", "Our DFT code, r²SCAN DFPT Γ-point phonons, permittivity and Born charges with their ground state (5 atoms, 196 k-points, further k-points of its own for the field's response): 46 s on 4 vCPUs (AMD EPYC).", "pydefect, finite-size charge corrections, 16 runs: 2 to 3 s each on 4 vCPUs, summing to 40 s.", "Its runs, timed or not, include those on the perfect crystal, and the semilocal search for the defect's structures."]}}